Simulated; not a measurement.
{"formula": "CaSnB", "space_group": "P-6m2", "property": "optical response and colour of a metal", "method": {"name": "r²SCAN", "program": "dft", "known_error": "In our tests on 21 metals, its reflectance near 633 nm missed the measured one by 4 percentage points in the median, but by 19 to 28 in copper, TiN and AuAl₂, and in an earlier test by 38 in VN."}, "notes": ["The spectrum is that of independent particles, without local fields or spin–orbit coupling. The free electrons' damping isn't calculated, but taken as 0.1 eV. The transitions between bands are smeared by 0.1 eV, and their lifetimes, which would smooth peaks and dips, are left out.", "A reflectance is a flat surface's at normal incidence, and the colour is that of its mirror reflection in daylight. They and ε are means over polarisations. The film is free-standing and has that mean ε, and the sunlight is AM1.5G. The sphere is far smaller than the wavelength, and a value for a range is a mean over photon energy. The dip is the lowest clear local minimum from 390 to 750 nm, and its place is only rough.", "The lowest plasmon is taken as the first energy at which ε₁ rises through zero with an ε₂ under 2, or under 5 if that zero is sharp. The strongest peak of energy loss can lie far higher. Over 8 eV ε₁ often grazes zero, so the plasmon can be many eV wide, and another zero could have counted. Its energy hasn't been tested against measurement."], "structure": {"cell": {"a": 3.933, "c": 4.505}, "sites": [["Ca", "1a", 0, 0, 0], ["B", "1d", "1/3", "2/3", 0.5], ["Sn", "1f", "2/3", "1/3", 0.5]], "relaxed_in": "r²SCAN", "starting_structure": "a guess, made by putting other elements into a known structure and scaling its cell"}, "values": {"unscreened_plasma_energy_of_free_electrons_eV": 4.32, "least_unscreened_plasma_energy_over_polarisations_eV": 3.91, "polarisation_of_plasmon_and_onset": "across c", "lowest_plasmon_eV": 13.75, "interband_onset_eV": 0.99, "reflectance_percent": {"450 nm": 41, "550 nm": 27, "633 nm": 28, "650 nm": 28}, "permittivity_at_633_nm": {"ε1": 5.4, "ε2": 5.0}, "dip_in_reflectance": {"wavelength_nm": 580, "reflectance_percent": 27}, "interband_ε2": {"0.5 eV": 0.0, "0.75 eV": 0.01, "1 eV": 1.4, "1.25 eV": 11, "1.5 eV": 6.8, "2 eV": 4.7, "3 eV": 17, "5 eV": 9.2}, "colour_CIELAB": {"L*": 60, "a*": 6, "b*": -16, "C*": 17}, "sunlight_absorbed_by_an_opaque_piece_percent": 59, "daylight_through_a_10_nm_film_percent": 57, "width_of_hyperbolic_range_eV": 0.07, "absorption_of_a_small_sphere_in_water_um2_per_um3": {"400 to 700 nm": 10, "700 to 1350 nm": 12}, "mean_interband_ε2_from_800_to_2500_nm": 4.2}, "ground_state": {"method": "r²SCAN", "program": "dft", "energy_above_hull_meV_per_atom": 533, "magnetic_order": "none"}, "notes_on_the_results": {"notes": ["The free electrons' plasma energy is 4.32 eV (4.5 across c and 3.9 along c). The plasmon is given for light polarised across c, where the crystal conducts best. That polarisation's ε₁ first rises through zero at 1.10 eV, but with an ε₂ of 4.6 that is too damped to count as a plasmon. With such a loss a zero counts only if its width is under a fifth of its energy, and this one's width is 0.32 eV. The lowest zero that is sharp, or has little loss, is the plasmon at 13.75 eV. By axis, the lowest plasmons are: none under 8 eV (a zero at 1.10 eV is too damped) across c and 0.90 eV along c.", "Up to 8 eV, the mean ε₂ of the transitions between bands has local peaks of 12 at 1.3 eV, 17 at 3.0 eV and 14 at 4.2 eV. For light polarised across c, the ε₂ of the transitions between bands first reaches 1 at 0.99 eV. A clear window, in which it stays under 1 just above the plasmon, is looked for only where the plasmon lies under 5 eV.", "Between 0.5 and 5 eV, a small sphere of it in water absorbs with its most prominent peak at 1.01 eV, where its cross-section for each volume is 23 μm² per μm³ and ε is −3.7 + 3.2i for the polarisation that absorbs most. By 5 eV that cross-section has risen further, to 53. The sphere's plasmon needs ε₁ near −3.5 and a small ε₂.", "From 0.94 eV to 1.01 eV the crystal is hyperbolic: ε₁ is negative for one polarisation and positive for another, and in both larger in size than ε₂. The loss matters least at 0.98 eV, where ε is −5.3 + 3.0i across c and 5.9 + 3.2i along c. Its lower end is set by the positive ε₁, and just beyond it ε is 2.2 + 2.6i along c. Its upper end is set by the negative ε₁, and just beyond it ε is −3.2 + 3.3i across c."]}, "run_times": {"this_property": ["r²SCAN single point with independent-particle optics (3 atoms, 1,210 k-points, 38 bands, k·p interpolation between the k-points): 24 s on 4 vCPUs (AMD EPYC)."]}}